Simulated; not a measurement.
{"formula": "CaLa3Ir8", "space_group": "R3m", "property": "electric field gradients and quadrupole couplings", "method": {"name": "r²SCAN", "program": "dft", "known_error": "These runs use's own PAW data, which differ from the ground state's."}, "notes": ["The gradients are for atoms at rest. Vzz is the tensor's principal value of largest size. A coupling is the size of eQVzz/h, for the isotope's tabulated quadrupole moment Q (Stone, IAEA, INDC(NDS)-0833, 2021). A site's number counts its element's sites in the structure's order.", "Spin–orbit coupling is left out, which can move the gradients at and beside Ir. In our tests it moved some heavy elements' by next to nothing, and Bi's in Bi₂Se₃ by over half."], "caution": "Some of these results are doubtful; see the notes after them.", "values": {"sites": {"Ca": {"Vzz_1e21_V_per_m2": -0.07, "asymmetry": 0.0, "isotope": "43Ca", "quadrupole_coupling_size_MHz": 0.071, "highest_NQR_line_MHz": 0.015}, "La1": {"Vzz_1e21_V_per_m2": -2.14, "asymmetry": 0.0, "isotope": "139La", "quadrupole_coupling_size_MHz": 10.7, "highest_NQR_line_MHz": 2.28}, "La2": {"Vzz_1e21_V_per_m2": 0.06, "asymmetry": 0.0, "isotope": "139La", "quadrupole_coupling_size_MHz": 0.314, "highest_NQR_line_MHz": 0.067}, "La3": {"Vzz_1e21_V_per_m2": 2.5, "asymmetry": 0.0, "isotope": "139La", "quadrupole_coupling_size_MHz": 12.5, "highest_NQR_line_MHz": 2.67}, "Ir1": {"Vzz_1e21_V_per_m2": -23.1, "asymmetry": 0.0, "Vzz_axis": "along c", "isotope": "191Ir", "quadrupole_coupling_size_MHz": 456, "highest_NQR_line_MHz": 228}, "Ir2": {"Vzz_1e21_V_per_m2": -24.7, "asymmetry": 0.0, "Vzz_axis": "along c", "isotope": "191Ir", "quadrupole_coupling_size_MHz": 488, "highest_NQR_line_MHz": 244}, "Ir3": {"Vzz_1e21_V_per_m2": -23.4, "asymmetry": 0.13, "Vzz_axis": "at 34° to its shortest bond (to Ir)", "isotope": "191Ir", "quadrupole_coupling_size_MHz": 461, "highest_NQR_line_MHz": 231}, "Ir4": {"Vzz_1e21_V_per_m2": -24.6, "asymmetry": 0.1, "Vzz_axis": "at 35° to its shortest bond (to Ir)", "isotope": "191Ir", "quadrupole_coupling_size_MHz": 486, "highest_NQR_line_MHz": 243}}}, "structure": {"cell": {"a": 5.418, "c": 26.581}, "sites": [["Ca", "3a", 0, 0, 0], ["La", "3a", 0, 0, 0.1236], ["La", "3a", 0, 0, 0.5009], ["La", "3a", 0, 0, 0.6273], ["Ir", "3a", 0, 0, 0.3131], ["Ir", "3a", 0, 0, 0.8129], ["Ir", "9b", 0.1665, 0.8335, 0.3956], ["Ir", "9b", 0.1663, 0.8337, 0.8969]], "relaxed_in": "r²SCAN", "starting_structure": "a calculated one from the Alexandria database"}, "ground_state": {"method": "r²SCAN", "program": "dft", "energy_above_hull_meV_per_atom": 5, "magnetic_order": "none"}, "notes_on_the_results": {"notes": ["By Löwdin's projections in the DFT code, Ir2's d orbitals hold 7.98 electrons, and dxy + dx²−y² − (dxz + dyz)/2 − dz² is +0.28, with z along the axis of Vzz; Ir3's d orbitals hold 7.99 electrons, and dxy + dx²−y² − (dxz + dyz)/2 − dz² is +0.29, with z along the axis of Vzz; Ir4's d orbitals hold 7.98 electrons, and dxy + dx²−y² − (dxz + dyz)/2 − dz² is +0.27, with z along the axis of Vzz. These counts move charge from anions to cations, so they compare only between sites with like neighbours, and to about 0.03 electron. A positive imbalance makes Vzz more positive, but uneven p orbitals, which aren't counted, often outweigh it.", "The gradient at Ir1, Ir2, Ir3 and Ir4 is less sure than the known error says.", "At Ca, La1, La2 and La3, a coarser mesh of k-points may change the gradient by up to a quarter, or by 0.04 × 10²¹ V/m² where it is small."]}, "run_times": {"this_property": ["r²SCAN single point with electric field gradients (12 atoms, 864 k-points): 2.0 min on 4 vCPUs (Intel Xeon).", "r²SCAN single point with electric field gradients on a coarser k-mesh as a check (12 atoms, 500 k-points): 56 s on 4 vCPUs (Intel Xeon).", "r²SCAN single point (12 atoms, 500 k-points): 69 s on 4 vCPUs (AMD EPYC).", "Together these used 16 vCPU-minutes."]}}